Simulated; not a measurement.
{"formula": "Ra2CuPoO6", "space_group": "I4/mmm", "property": "relaxed structure and formation energy", "method": {"name": "r²SCAN", "program": "our DFT code", "known_error": "On oxides and halides in our tests, it missed measured formation enthalpies by 0.07 eV per atom and volumes by 1% on average."}, "notes": ["DFT took every step of the relaxation. No distortion of lower symmetry was looked for, except any that an order of spins or orbitals brings, so the crystal may be unstable against one.", "The values with spin–orbit coupling rest on a further run, with no atom moved and the spins started along c. All the others leave it out. In our tests on six compounds, our DFT code and VASP differed by 0.01 eV per atom on average in the coupling's effect on the formation energy.", "The hull is built from a list of measured and predicted phases of these elements, in the same method. Most of those were relaxed by a learned potential and then loosely by DFT, which in a few left the potential's cell as it was.", "In our tests the cohesive energies of 22 transition metals missed by 0.4 eV per atom on average, and a compound carries its elements' errors in proportion.", "Without spin–orbit coupling, which lowers free atoms of Tl, Pb, Bi and Po, the cohesive energy is too high.", "The density takes Po's mass number as 209.", "A label such as O1 counts that element's sites, in the structure's order.", "The formation energy is relative to bcc Ra, fcc Cu, simple cubic Po and O₂ molecules.", "Nearly all the compounds of Po and Ra from which the hull is built are copies of like elements' compounds, so a missing competing phase is likelier than usual.", "Polonium and radium have no stable isotopes, so this crystal is radioactive.", "Its gap is called direct or indirect in the zone of the magnetic cell, which is twice as large as the crystal's primitive cell and folds its bands.", "Without spin–orbit coupling, the gap in r²SCAN of a compound of Pb, Bi or Po can be far wider than the real one, as it is in PbTe and Bi₂Te₃.", "r²SCAN can choose the wrong magnetic order, or give one to a crystal that really has none."], "caution": "Some of these results are doubtful; see the notes after them.", "values": {"formation_energy_eV_per_atom": -1.719, "energy_above_hull_meV_per_atom": 11, "cohesive_energy_eV_per_atom": 4.32, "band_gap_eV": 0.13, "gap_is_direct": false, "least_direct_gap_eV": 0.23, "density_g_per_cm3": 9.08, "volume_Å3_per_atom": 15.01, "magnetic_order": "antiferromagnetic", "kind_of_order_is_decided_in_this_method": true, "net_moment_μB_per_formula_unit": 0.0, "formation_energy_with_spin_orbit_eV_per_atom": -1.646, "band_gap_with_spin_orbit_eV": 0.15, "dimensions_of_bonding": 3, "is_polar": false, "nearest_neighbours_Å": {"Cu–O": 1.98, "Po–O": 2.04, "Ra–O": 2.89}, "neighbours": {"Ra": "12 O (4 at 2.89 and 8 at 3.04 Å) [RaO₁₂ cuboctahedron]", "Cu": "6 O (4 at 1.98 and 2 at 2.47 Å) [CuO₆ octahedron, uneven bonds]", "Po": "6 O (2 at 2.04 and 4 at 2.10 Å) [PoO₆ octahedron]", "O1": "1 Po at 2.04 Å, 1 Cu at 2.47 Å (Po–O–Cu 180°) and 4 Ra at 2.89 Å", "O2": "1 Cu at 1.98 Å, 1 Po at 2.10 Å (Cu–O–Po 180°) and 4 Ra at 3.04 Å"}, "shortest_distances_of_other_pairs_Å": {"Ra–Cu": 3.66, "Ra–Po": 3.66}, "lowest_mixture_of_other_formulas": [{"formula": "RaPoO3", "space_group": "I4/mcm", "share_of_atoms": 0.375, "formation_energy_eV_per_atom": -1.906, "structure_is_by_analogy": true}, {"formula": "RaCu2O4", "space_group": "I4_1/a", "share_of_atoms": 0.35, "formation_energy_eV_per_atom": -1.336, "structure_is_by_analogy": true}, {"formula": "Ra3PoO6", "space_group": "P2_1/c", "share_of_atoms": 0.25, "formation_energy_eV_per_atom": -2.156, "structure_is_by_analogy": true}, {"formula": "O2", "space_group": "C2/m", "share_of_atoms": 0.025, "formation_energy_eV_per_atom": -0.028, "structure_is_from": "the Materials Project"}], "energy_above_that_mixture_meV_per_atom": 3}, "structure": {"cell": {"a": 5.773, "c": 9.005}, "sites": [["Ra", "4d", 0, 0.5, 0.25], ["Cu", "2a", 0, 0, 0], ["Po", "2b", 0, 0, 0.5], ["O", "4e", 0, 0, 0.2739], ["O", "8h", 0.2427, 0.2427, 0]], "relaxed_in": "r²SCAN", "before_relaxation": {"source": "a guess, made by putting other elements into another crystal's structure, with its cell estimated from like compounds, by learned potentials and a fit to DFT's volumes", "space_group": "I4/m", "cell": {"a": 5.806, "c": 8.922}, "sites": [["Ra", "4d", 0, 0.5, 0.25], ["Cu", "2a", 0, 0, 0], ["Po", "2b", 0, 0, 0.5], ["O", "4e", 0, 0, 0.2677], ["O", "8h", 0.2239, 0.2686, 0]]}}, "notes_on_the_results": {"notes": ["The crystal's relaxation began in space group I4/m with 10 atoms in the primitive cell, and ended within 0.03 Å of the higher symmetry of space group I4/mmm.", "Through its 12 O, Ra shares faces with 6 Ra, 4 Cu and 4 Po, and corners with 12 Ra. Through its 6 O, Cu shares faces with 8 Ra, and corners with 6 Po. Through its 6 O, Po shares faces with 8 Ra, and corners with 6 Cu.", "Started from a learned potential's guess instead, DFT relaxes the crystal into another form, which isn't clearly lower.", "The crystal lies 11 meV per atom above another structure of this formula, one built by analogy with a form of Ba₂CuTeO₆, in space group C2/m. That structure has a formation energy of −1.730 eV per atom and 15.6 Å³ per atom, and is listed with 20 atoms in its primitive cell. On its own mesh of k-points, that structure's gap is 0.3 eV in r²SCAN (a full calculation may find another magnetic order, and a gap that differs by about 1 eV).", "Against the structure on which the magnetic orders were first compared, the lowest one's relaxation strains the crystal by up to 2.1% and shifts atoms by up to 0.06 Å.", "Spin–orbit coupling changes the gap by at most a third, and on average narrows the direct gaps by under a third of the least one, so the bands are taken not to be inverted by it."]}, "run_times": {"relaxation_and_ground_state": ["The learned potential PET-MAD, first guess at the structure, which DFT may not use (10 atoms): 12 s on 4 vCPUs (Intel Xeon).", "Our DFT code, r²SCAN single point, 13 runs: from 6 s (10 atoms, 5×5×5 k-mesh, light settings) to 48 s (20 atoms, 64 k-points, spin-polarised, light settings) on 4 vCPUs, summing to 4.6 min.", "Our DFT code, r²SCAN single point, 6 runs (spin-polarised): from 13 s (20 atoms, 64 k-points, light settings) to 2.4 min (40 atoms, 64 k-points, light settings) on 16 vCPUs (Intel Xeon), summing to 6.0 min.", "Our DFT code, r²SCAN relaxation, 14 runs: from 44 s (20 atoms, 144 k-points, spin-polarised, 2 steps) to 69 min (40 atoms, 84 k-points, spin-polarised, 30 steps) on 16 vCPUs, summing to 2.3 h.", "Our DFT code, r²SCAN relaxation (10 atoms, 245 k-points, 2 steps): 16 s on 4 vCPUs (AMD EPYC).", "Our DFT code, r²SCAN relaxation, unconverged (20 atoms, 168 k-points, spin-polarised, 30 steps): 23 min on 16 vCPUs (Intel Xeon).", "Our DFT code, r²SCAN single point with band energies, 5 runs (20 atoms, spin-polarised): from 30 s (36 k-points, bands at 11 k-points) to 3.9 min (300 k-points, bands at 149 k-points) on 16 vCPUs (Intel Xeon), summing to 12 min.", "Our DFT code, r²SCAN+SOC single point with band energies, 2 runs (20 atoms, 36 k-points): 3.7 min (bands at 11 k-points) and 29 min (with a search for the band edges over many further k-points) on 16 vCPUs (Intel Xeon).", "Together these used 56 vCPU-hours."]}}